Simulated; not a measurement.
{"film": "amorphous In–Ga–Zn oxide (In:Ga:Zn = 1:3:6)", "defect": "one added H", "series": "Added H atoms in amorphous In–Ga–Zn oxide (In:Ga:Zn = 1:3:6), from site to site", "method": "Plane-wave PAW DFT in our DFT code, at the one k-point (¼, ¼, ¼) and at the film's own fixed lattice. r²SCAN found the structures, with the middle of a smooth cutoff at 330 eV in the searches and then at 540 eV. HSE06, DD-PBE0 and HISS are single points at those structures, at 510 eV. DD-PBE0 has 1/ε∞ = 0.288 of exact exchange, by the film's calculated ε∞, and HISS is a double range-separated hybrid. An even number of electrons was relaxed without spin, and then tested for a lower magnetic state in r²SCAN, but in the hybrids only at saddles with a narrow gap. \"HSE06, relaxed\" is no single point, but has each structure converged again in HSE06. At each charge DFT relaxed starting structures about the site, and for a full shell that stayed there a learned potential proposed more. The lowest form at the site was taken, which needn't be the lowest in the cell. Where hops were searched, it then settled, step by step, into any lower minimum that it reaches with its electrons kept, either over less than 0.2 eV or, if that minimum is no hop away, by a way no higher than its lowest hop. Values are for the settled form unless they say otherwise. H was searched throughout one sphere, of radius 3.5 Å about an O, so its forms lie at different places. At +1 it's a hydroxyl. At −1 it was searched as H⁻ on metal, and separately as a hydroxyl beside two electrons that metals trap within 4.2 Å of the H, and a level takes the lower of those in each method unless it says otherwise. That second search mostly began by drawing two metals together as the O between them made way. It had no learned potential, hops or settling, so how fast its form arises is unknown, and charge 0 wasn't started from it. A formation energy has the Fermi level at the conduction edge, counts O from ½O₂ and H from ½H₂ at rest, and has Kumagai and Oba's correction for a charge's images. A level (q/q′) is the Fermi level at which those charges tie. Levels are counted from the same method's conduction edge in the perfect cell, with its atoms at rest, so a negative one is in the gap and a positive one in the band. That edge is at Γ, from a 2×2×2 mesh. Electrons that spread over more than a quarter of the atoms are the band's, and give no value. Atoms' shares and charges, lengths and harmonic wavenumbers are r²SCAN's. A free energy adds the ideal gas and three modes for each atom that comes or goes, and no other change in the film's vibrations or edges. To see whether the glass itself had relaxed, each full shell's form was undone, with any missing O put back in the best of up to 25 holes. A form one hop away wasn't, and may include such a gain. It's the end of one of the lowest few hops, and others may end lower. In, Ga and Zn count as bonded to O within 2.65, 2.35 and 2.5 Å, and to H within 2.45, 2.2 and 2.25. A bond to O is broken or made if it passes that by 0.15 Å on both sides. Coordinates are in Å from the O, the vacant site, the H or the middle of two H.", "film's_making": "The film is modelled by 8 cubic, periodic and stoichiometric cells of 154 atoms, with no surface and no hydrogen of their own. A learned potential cooled each from a melt, at 10 K/ps from 1,900 to 700 K, at no pressure. r²SCAN relaxed the cells to zero pressure, though a cube keeps a shear stress of about 1 GPa, and aged them: it put a vacancy (neutral, and +2) or a proton at each O, or a hydride beside each metal atom, relaxed, undid that and relaxed again, and kept any form that was over 0.04 eV lower with no O–O or metal–metal bond. A wider search can still find lower ones. A sputtered or ALD film isn't made so, and its structure may differ.", "known_errors": "At 34 sites r²SCAN's search was repeated with twice the effort and another seed. Of their 60 forms, 49 kept their energy within 0.05 eV. Seven came out lower, by up to 0.4 eV (about 30% of r²SCAN's gap), and four higher, by up to 0.75. Forms in five compositions were relaxed again in cells eight times as large, in r²SCAN at the lower cutoff and with no new search. Some bare vacancies then gave their electrons to the band, and fell by 0.4 to 1.5 eV (30% of r²SCAN's gap or more), so the small cell can hold forms that a film wouldn't. They were all three neutral ones whose filled level lay within 0.3 eV of the conduction edge, three of 13 from there to 0.7, and seven of nine at +1 within 0.6, but none of 13 deeper forms. With electrons kept at the defect, 39 levels moved by 0.05 eV (root mean square; 4% of that gap), and 81 formation energies by 0.06, but 20 others, in which more than five atoms move over 0.5 Å, by 0.18 (15%). At the same structures, 16 r²SCAN levels differed in VASP by 0.04 eV, and 40 formation energies by 0.07 (root mean squares; 3 and 5% of the gap). From each method's conduction edge, 29 levels lay on average 0.57 eV higher in r²SCAN than in the RPA with G₀W₀'s edge, and 0.40 higher in HSE06 (19 and 14% of G₀W₀'s gap). DD-PBE0's and HISS's differed from the RPA's by 2 and 5% of it (root mean squares), though their gaps are 17% wider. Those tests were made before the hydroxyl was searched at −1. With about twice the starts its energy stayed within 0.05 eV at 17 of 24 sites, fell at six, by up to 0.3 eV (about 25% of r²SCAN's gap), and rose at one, by 0.4. A site then also starts from the whole cell's other minima, which lowered about one in eight, by a median of 0.3 eV and up to 1.2. Others may be missed by as much. In cells eight times as large, 20 forms with two electrons trapped beside one H were relaxed again too. Five of the nine whose filled level lay over r²SCAN's conduction edge or within 0.3 eV of it gave them to the band, but none of 11 deeper ones. With their electrons kept, their levels moved by 0.05 eV (root mean square; 3% of r²SCAN's gap). With the hydroxyl, 13 r²SCAN levels differed in VASP by 0.02 eV (2% of the gap), and 11 lay on average 0.57 eV over the RPA's, HSE06's 0.36 over, DD-PBE0's 0.04 under and HISS's 0.06 over (19, 12, 1 and 2% of G₀W₀'s gap). The correction for images puts its whole charge at the H, which by a model of two point charges lowers its level by about 0.02 eV.", "lab_check": "We found no measured thermodynamic level or formation energy of this defect in an amorphous film, so those and their trends with composition are unchecked. r²SCAN and HSE06 make H a shallow donor in crystalline ZnO, In₂O₃ and β-Ga₂O₃, as H or muonium is observed to be, while DD-PBE0 and HISS put its (+1/−1) level 0.3 eV under β-Ga₂O₃'s conduction edge. In dense amorphous InGaZnO₄ each method makes the lowest H⁺ stabler than the lowest H⁻ up to the conduction edge, in all eight cells, and in HSE06 no neutral atom was stable at any of 58 sites, as measured carriers and muons imply. A hydroxyl beside two trapped electrons, which was searched after that check, is stabler than the cell's lowest H⁺ at the edge in one of them in DD-PBE0 and HISS, and in none in r²SCAN or HSE06. With no bar set, H⁻'s filled level there (at the 50 or so sites where it stood out from the valence band) was on average 27% shallower in HSE06 than a measured state that grows with H but may be OH's, and 3 to 6% deeper in HISS and DD-PBE0. Five of hydrogen's harmonic wavenumbers in crystalline ZnO and In₂O₃ were 5.3% from measured ones in r²SCAN (root mean square, with the stretches' anharmonicity taken out), which just misses our bar of 5%. HSE06's gap of amorphous InGaZnO₄ is 21% under measured ones, and DD-PBE0's and HISS's are 8 to 9% over.", "cell": {"atoms": "In7 Ga21 Zn42 O84", "side_Å": 12.36, "film's_density_g/cm³": 5.44}, "site": "cell 5, site 100, an O that was chosen at random, apart from its cell's others", "cell's_gap_eV": {"r²SCAN": 1.35, "HSE06": 2.53, "DD-PBE0": 3.6, "HISS": 3.42, "HSE06, relaxed": 2.58}, "calculated_static_permittivity_in_the_correction": 11.7, "charges": [{"charge": "+1", "starting_structures": "59, of which 13 went to another place or bonding", "hydrogen_is": "a hydroxyl", "hydrogen": [{"nearest_O_Å": 0.976, "next_O_Å": 1.94, "between_those_O_Å": 2.85, "nearest_O's_metals": "Ga at 1.96 Å (5 O), Zn at 2.00 Å (4 O)", "Bader_charge_e": 0.59}], "from_the_chosen_site_Å": 1.2, "film's_change": {"furthest_move": "Zn by 1.56 Å", "move_over_0.5_Å": "2 Zn", "bonds_broken": "3 Zn–O", "bonds_made": "1 Zn–O"}, "atoms_within_3.5_Å_xyz": "H 0.00 0.00 0.00; O 0.80 -0.45 0.32; O -0.99 1.40 -0.90; Ga 2.12 -0.05 -1.07; Zn 0.87 -2.42 0.00; Zn -2.38 1.04 0.37; O 1.94 1.84 -0.33; Ga 0.22 2.69 -0.54; O 1.21 -0.02 -2.67; O -2.92 -1.01 0.19; Zn -2.00 -2.06 -1.25; O -0.21 -2.77 -1.53; O -1.78 1.46 2.21; Ga 2.37 1.69 1.48; Zn -0.31 0.32 3.23; Zn -1.45 0.95 -2.78; O -1.37 -1.38 2.65; O -1.57 -0.97 -2.82; O 2.65 -1.94 -0.74; O 0.91 2.01 2.66", "H's_wavenumbers_cm⁻¹": [3528, 946, 809], "formation_energy_eV": {"r²SCAN": -0.8, "HSE06": -0.62, "DD-PBE0": -0.21, "HISS": -0.41, "HSE06, relaxed": -0.6}, "of_which_the_images'_correction_in_r²SCAN_eV": 0.11}, {"charge": "0", "searched_without": "any start from the hydroxyl beside trapped electrons, which with one electron may be a form too, and the lowest", "starting_structures": "2, of which 2 gave electrons to the conduction band", "no_form": "r²SCAN found none here, and the hybrids weren't tried."}, {"charge": "−1", "searched_as": "H⁻ on metal", "starting_structures": "45, of which 7 went to another place or bonding and 11 gave electrons to the conduction band", "hydrogen_is": "H on metal", "hydrogen": [{"nearest_O_Å": 2.296, "its_metals": "Zn at 1.57 Å (3 O), Zn at 1.84 Å (4 O)", "Bader_charge_e": -0.38}], "from_the_chosen_site_Å": 2.58, "film's_change": {"furthest_move": "O by 1.28 Å", "move_over_0.5_Å": "1 O and 1 Zn", "bonds_broken": "2 Zn–O", "bonds_made": "1 Zn–O"}, "atoms_within_3.5_Å_xyz": "H 0.00 0.00 0.00; Zn -0.44 1.44 0.46; Zn -1.08 -0.15 -1.48; O 0.26 -1.90 1.26; Zn 1.93 -1.68 0.42; O -2.12 -1.45 -0.39; O 0.50 0.54 -2.50; O -1.50 1.95 -1.31; Ga -0.94 -2.78 0.26; O 0.95 2.79 0.27; O -1.08 1.86 2.29; O 2.93 -0.82 -0.92; O 2.83 0.80 1.37; In 2.51 0.96 -2.01; Ga -3.10 -0.78 1.02", "H's_wavenumbers_cm⁻¹": [1707, 955, 594], "highest_filled_Kohn–Sham_level_with_over_8%_on_H,_where_near_or_over_the_valence_edge_eV": {"r²SCAN": -0.86, "HSE06": -1.88, "DD-PBE0": -2.92, "HISS": -2.7, "HSE06, relaxed": -1.92}, "formation_energy_eV": {"r²SCAN": 0.95, "HSE06": 0.75, "DD-PBE0": 0.26, "HISS": 0.2, "HSE06, relaxed": 0.73}, "of_which_the_images'_correction_in_r²SCAN_eV": 0.1, "to_add_for_a_free_energy_eV": {"for its H, against 0.05 bar of H₂": {"100 °C": 0.32}}}, {"charge": "−1", "searched_as": "a hydroxyl beside two trapped electrons", "starting_structures": "87, of which 21 gave electrons to the conduction band, 35 went to another place or bonding and 2 trapped their charge elsewhere in the film", "hydrogen_is": "a hydroxyl", "hydrogen": [{"nearest_O_Å": 0.997, "next_O_Å": 1.56, "between_those_O_Å": 2.54, "nearest_O's_metals": "Zn at 1.90 Å (4 O), Zn at 2.21 Å (5 O), In at 2.30 Å (6 O)", "Bader_charge_e": 0.62}], "trapped_electrons": {"of_the_highest_filled_level": "In with 3 O has 20% (and gains 0.79 e), Zn with 3 O has 15% (and gains 0.37 e)", "closest_of_those_metals": "In–Zn at 2.56 Å, against 3.63 in the perfect film"}, "from_the_chosen_site_Å": 3.45, "film's_change": {"furthest_move": "O by 2.75 Å", "move_over_0.5_Å": "2 O, 1 Ga, 3 Zn and 2 In", "bonds_broken": "2 In–O, 1 Ga–O and 4 Zn–O", "bonds_made": "1 In–O, 1 Ga–O and 3 Zn–O"}, "atoms_within_3.5_Å_xyz": "H 0.00 0.00 0.00; O 0.02 0.76 -0.64; O -0.17 -1.33 0.79; Zn 1.69 -1.50 0.24; Zn -1.15 2.13 -0.02; Ga -1.40 -2.18 -0.20; Zn -1.57 0.30 -2.10; O -2.51 -0.78 -0.80; O 2.53 -0.47 -1.07; In 1.71 1.16 -2.15; Zn 0.11 -1.33 2.77; O -0.10 0.97 -3.22; O -1.73 2.31 1.83; O 0.30 3.46 -0.13; O -0.24 0.48 3.45", "H's_wavenumbers_cm⁻¹": [2997, 1149, 962], "trapped_electrons'_Kohn–Sham_level_eV": {"r²SCAN": -0.66, "HSE06": -1.43, "DD-PBE0": -2.4, "HISS": -2.05, "HSE06, relaxed": -1.46}, "formation_energy_eV": {"r²SCAN": 0.89, "HSE06": 0.52, "DD-PBE0": 0.0, "HISS": -0.14, "HSE06, relaxed": 0.49}, "of_which_the_images'_correction_in_r²SCAN_eV": 0.13, "relaxed_at_+1,_in_r²SCAN_at_the_lower_cutoff": {"over_the_form_given_at_+1_eV": 1.56, "film's_furthest_atom_from_its_first_place_Å": 1.43}}], "level_(+1/−1)_from_the_conduction_edge_eV": {"r²SCAN": 0.85, "HSE06": 0.57, "DD-PBE0": 0.11, "HISS": 0.14, "HSE06, relaxed": 0.55}, "that_level_with_each_form_at_−1_eV": {"searched as H⁻ on metal": {"r²SCAN": 0.87, "HSE06": 0.69, "DD-PBE0": 0.23, "HISS": 0.31, "HSE06, relaxed": 0.66}, "searched as a hydroxyl beside two trapped electrons": {"r²SCAN": 0.85, "HSE06": 0.57, "DD-PBE0": 0.11, "HISS": 0.14, "HSE06, relaxed": 0.55}}, "stable_charge_at_the_conduction_edge,_before_any_hop": {"r²SCAN": "+1", "HSE06": "+1", "DD-PBE0": "+1", "HISS": "+1", "HSE06, relaxed": "+1"}, "those_methods_agree_on_it": true, "notes": ["In the first form at −1, the film doesn't go back once the defect is undone, but in r²SCAN stays 0.28 eV over where it began.", "In the second form at −1, the film doesn't go back once the defect is undone, but in r²SCAN stays 1.61 eV over where it began."], "note_on_the_runs": "A run of rough relaxations has up to four, with the time of all and the steps of the longest.", "run_times": ["rough r²SCAN relaxations of a search, in our DFT code, 31 runs (154 to 155 atoms): 50 to 702 s each on 8 vCPUs (AMD EPYC, Intel Xeon).", "relaxations with a learned potential, and not DFT, 2 runs (155 atoms): 5 to 6 s each on one shared H100.", "r²SCAN relaxation and single point, in our DFT code, 6 runs (154 to 155 atoms): 235 to 418 s each on 8 vCPUs (AMD EPYC, Intel Xeon).", "single points in HSE06, DD-PBE0, HISS, with the search for lower states, in our DFT code, 3 runs (154 to 155 atoms): 36 to 50 s each on one H200.", "HSE06 relaxation and single point, in our DFT code, 3 runs (154 to 155 atoms): 18 to 21 s each on one H200.", "r²SCAN force constants by finite differences, in our DFT code, 3 runs (155 atoms): 175 to 972 s each on 8 vCPUs (AMD EPYC, Intel Xeon).", "the molecule H₂ in each method, in our DFT code (2 atoms): 46 s on one H200.", "rough r²SCAN relaxations of a search, in our DFT code, 25 runs (154 to 155 atoms): 81 to 1,839 s each on 4 vCPUs (AMD EPYC, Intel Xeon).", "single points in HSE06, DD-PBE0, HISS, with the search for lower states, in our DFT code (155 atoms): 1,344 s on 16 vCPUs (Intel Xeon).", "HSE06 relaxation and single point, in our DFT code (155 atoms): 768 s on 16 vCPUs (Intel Xeon).", "r²SCAN relaxation and single point, in our DFT code (154 atoms): 11 s on one H200.", "single points in r²SCAN, HSE06, DD-PBE0, HISS, with the search for lower states, in our DFT code (154 atoms): 94 s on one H200.", "single points in HSE06, with the search for lower states, in our DFT code (154 atoms): 34 s on one H200."]}